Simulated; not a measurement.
{"formula": "NbV3Ga2", "space_group": "C2/m", "property": "Bader charges", "method": {"name": "r²SCAN, with Bader's analysis of the density", "program": "our DFT code", "known_error": "In our tests on over 100 crystals, our DFT code's and VASP's mean charges of an element differed by 0.01 e in the median, and by about 0.3 e at most, in perchlorates, where our DFT code's match a calculation with all the electrons."}, "notes": ["Sites are numbered by element in the order of the structure's list, and are given only where an element's atoms differ by 0.05 e or more.", "A Bader charge is not an oxidation state: in a salt it's usually smaller, and in an alloy it also counts how the atoms share the space.", "Our own script averages the atoms' charges, and gives any maximum of the density on a bond between two like atoms of a non-metal or metalloid to those atoms.", "Electrons between the atoms, as in an electride, count as an atom's unless the density has a maximum there."], "values": {"mean_charges_e": {"Nb": 0.43, "V": 0.39, "Ga": -0.79}, "charges_of_unlike_sites_e": {"V1": 0.33, "V2": 0.44, "V3": 0.39, "Ga1": -0.85, "Ga2": -0.73}, "mean_basin_volumes_Å3": {"Nb": 16.4, "V": 12.4, "Ga": 16.9}}, "structure": {"cell": {"a": 12.643, "b": 4.254, "c": 8.759, "beta": 132}, "sites": [["Nb", "4i", 0.0885, 0, 0.4644], ["V", "4i", 0.079, 0, 0.9383], ["V", "4i", 0.2618, 0, 0.8702], ["V", "4i", 0.426, 0, 0.8018], ["Ga", "4i", 0.2266, 0, 0.329], ["Ga", "4i", 0.3981, 0, 0.2594]], "relaxed_in": "r²SCAN", "starting_structure": "a calculated one from the Alexandria database"}, "ground_state": {"method": "r²SCAN", "program": "our DFT code", "energy_above_hull_meV_per_atom": 121, "magnetic_order": "none"}, "run_times": {"this_property": ["Our DFT code, r²SCAN single point with Bader charges (12 atoms, 576 k-points): 71 s on 16 vCPUs (Intel Xeon)."]}}